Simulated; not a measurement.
{"formula": "BaHfS3", "space_group": "Pnma", "property": "infrared spectrum", "method": {"name": "r²SCAN, from the harmonic vibrations at Γ and the Born charges", "program": "dft", "known_error": "In our tests of r²SCAN on 200 measured infrared and Raman lines of 41 crystals, half of the frequencies were within 1.6% and nine in ten within 7%, soft ones worst, but no intensity was compared with a measurement."}, "notes": ["By symmetry, the optical modes are 7Ag + 5B1g + 7B2g + 5B3g, seen in Raman spectra alone; 9B1u + 7B2u + 9B3u, seen in infrared spectra alone; and 8Au, seen in neither.", "Only a few kinds of bond are examined in naming a mode's motion, so it may also stretch others.", "The lines are at their harmonic, transverse frequencies. Stability away from Γ wasn't calculated. Intensities are areas, averaged over directions and for a mole of the formula as it's written. A relative one has the largest as 100, and is null where symmetry forbids the line. Brackets give the direction of the field that is absorbed. Only the main shares of the kinetic energy are given.", "The values leave out spin–orbit coupling.", "The remaining notes are on the crystal's structure and ground state.", "The gap in r²SCAN is typically 20 to 30% too narrow, by our tests.", "With spin–orbit coupling a gap in r²SCAN is usually too narrow, so it needn't be nearer the real one than the gap without."], "caution": "Some of these results are doubtful; see the notes after them.", "structure": {"cell": {"a": 7.059, "b": 9.96, "c": 7.012}, "sites": [["Ba", "4c", 0.0412, 0.25, 0.4917], ["Hf", "4a", 0, 0, 0], ["S", "4c", 0.4961, 0.25, 0.5591], ["S", "8d", 0.2144, 0.5308, 0.7147]], "relaxed_in": "r²SCAN", "starting_structure": "a calculated one from the Materials Project"}, "values": {"infrared_active_lines": 25, "strongest_line_cm-1": 116, "its_intensity_km_per_mol": 691, "total_intensity_km_per_mol": 4805, "highest_polar_longitudinal_frequency_cm-1": 384, "lines": [{"frequency_cm-1": 47, "symmetry": "Au", "relative_intensity": null, "raman_active": false, "kinetic_energy": "Hf 77%"}, {"frequency_cm-1": 48, "symmetry": "B2u (∥ b)", "relative_intensity": 5, "raman_active": false, "kinetic_energy": "Hf 88%"}, {"frequency_cm-1": 55, "symmetry": "Ag", "relative_intensity": null, "raman_active": true, "kinetic_energy": "Ba 88%"}, {"frequency_cm-1": 57, "symmetry": "Au", "relative_intensity": null, "raman_active": false, "kinetic_energy": "Hf 81%, Ba 16%"}, {"frequency_cm-1": 60, "symmetry": "Au", "relative_intensity": null, "raman_active": false, "kinetic_energy": "Ba 59%, Hf 34%"}, {"frequency_cm-1": 61, "symmetry": "B1u (∥ c)", "relative_intensity": 0, "raman_active": false, "kinetic_energy": "Ba 79%"}, {"frequency_cm-1": 64, "symmetry": "B1u (∥ c)", "relative_intensity": 21, "raman_active": false, "kinetic_energy": "Hf 54%, Ba 38%"}, {"frequency_cm-1": 64, "symmetry": "B2g", "relative_intensity": null, "raman_active": true, "kinetic_energy": "Ba 93%"}, {"frequency_cm-1": 65, "symmetry": "B3u (∥ a)", "relative_intensity": 0, "raman_active": false, "kinetic_energy": "Ba 81%, Hf 16%"}, {"frequency_cm-1": 69, "symmetry": "B3u (∥ a)", "relative_intensity": 20, "raman_active": false, "kinetic_energy": "Hf 51%, Ba 41%"}, {"frequency_cm-1": 70, "symmetry": "B2u (∥ b)", "relative_intensity": 13, "raman_active": false, "kinetic_energy": "Hf 60%, Ba 33%"}, {"frequency_cm-1": 77, "symmetry": "Ag", "relative_intensity": null, "raman_active": true, "kinetic_energy": "Ba 76%, S 24%"}, {"frequency_cm-1": 78, "symmetry": "B3g", "relative_intensity": null, "raman_active": true, "kinetic_energy": "Ba 99%"}, {"frequency_cm-1": 79, "symmetry": "B2g", "relative_intensity": null, "raman_active": true, "kinetic_energy": "Ba 84%, S 16%"}, {"frequency_cm-1": 81, "symmetry": "B1g", "relative_intensity": null, "raman_active": true, "kinetic_energy": "Ba 57%, S 43%"}, {"frequency_cm-1": 88, "symmetry": "B2g", "relative_intensity": null, "raman_active": true, "kinetic_energy": "S 82%, Ba 18%"}, {"frequency_cm-1": 96, "symmetry": "Ag", "relative_intensity": null, "raman_active": true, "kinetic_energy": "S 76%, Ba 24%"}, {"frequency_cm-1": 111, "symmetry": "B1g", "relative_intensity": null, "raman_active": true, "kinetic_energy": "S 62%, Ba 38%"}, {"frequency_cm-1": 114, "symmetry": "B3u (∥ a)", "relative_intensity": 92, "raman_active": false, "kinetic_energy": "S 65%, Ba 23%"}, {"frequency_cm-1": 114, "symmetry": "B2u (∥ b)", "relative_intensity": 99, "raman_active": false, "kinetic_energy": "S 78%, Ba 17%"}, {"frequency_cm-1": 116, "symmetry": "B1u (∥ c)", "relative_intensity": 100, "raman_active": false, "kinetic_energy": "S 66%, Ba 25%"}, {"frequency_cm-1": 120, "symmetry": "Au", "relative_intensity": null, "raman_active": false, "kinetic_energy": "S 90%"}, {"frequency_cm-1": 128, "symmetry": "B3u (∥ a)", "relative_intensity": 16, "raman_active": false, "kinetic_energy": "S 51%, Hf 47%"}, {"frequency_cm-1": 133, "symmetry": "B2u (∥ b)", "relative_intensity": 15, "raman_active": false, "kinetic_energy": "S 65%, Hf 26%"}, {"frequency_cm-1": 134, "symmetry": "B1u (∥ c)", "relative_intensity": 3, "raman_active": false, "kinetic_energy": "S 64%, Hf 23%"}, {"frequency_cm-1": 140, "symmetry": "Ag", "relative_intensity": null, "raman_active": true, "kinetic_energy": "S 95%"}, {"frequency_cm-1": 145, "symmetry": "B3u (∥ a)", "relative_intensity": 10, "raman_active": false, "kinetic_energy": "S 71%, Hf 22%"}, {"frequency_cm-1": 147, "symmetry": "Au", "relative_intensity": null, "raman_active": false, "kinetic_energy": "S 53%, Hf 43%"}, {"frequency_cm-1": 149, "symmetry": "B1u (∥ c)", "relative_intensity": 1, "raman_active": false, "kinetic_energy": "S 66%, Hf 30%"}, {"frequency_cm-1": 153, "symmetry": "B3u (∥ a)", "relative_intensity": 7, "raman_active": false, "kinetic_energy": "Hf 61%, S 26%"}, {"frequency_cm-1": 165, "symmetry": "Ag", "relative_intensity": null, "raman_active": true, "kinetic_energy": "S 96%"}, {"frequency_cm-1": 166, "symmetry": "B2u (∥ b)", "relative_intensity": 16, "raman_active": false, "kinetic_energy": "Hf 73%, S 27%"}, {"frequency_cm-1": 167, "symmetry": "B1u (∥ c)", "relative_intensity": 10, "raman_active": false, "kinetic_energy": "Hf 81%"}, {"frequency_cm-1": 169, "symmetry": "B3g", "relative_intensity": null, "raman_active": true, "kinetic_energy": "S 100%"}, {"frequency_cm-1": 169, "symmetry": "Au", "relative_intensity": null, "raman_active": false, "kinetic_energy": "Hf 51%, S 43%"}, {"frequency_cm-1": 177, "symmetry": "B1u (∥ c)", "relative_intensity": 11, "raman_active": false, "kinetic_energy": "S 77%, Hf 22%"}, {"frequency_cm-1": 179, "symmetry": "B1g", "relative_intensity": null, "raman_active": true, "kinetic_energy": "S 96%"}, {"frequency_cm-1": 179, "symmetry": "B2g", "relative_intensity": null, "raman_active": true, "kinetic_energy": "S 98%"}, {"frequency_cm-1": 188, "symmetry": "B1u (∥ c)", "relative_intensity": 4, "raman_active": false, "kinetic_energy": "S 77%, Hf 21%"}, {"frequency_cm-1": 197, "symmetry": "B3u (∥ a)", "relative_intensity": 0, "raman_active": false, "kinetic_energy": "S 77%, Hf 22%"}, {"frequency_cm-1": 210, "symmetry": "B2g", "relative_intensity": null, "raman_active": true, "kinetic_energy": "S 99%"}, {"frequency_cm-1": 216, "symmetry": "B3g", "relative_intensity": null, "raman_active": true, "kinetic_energy": "S 99%"}, {"frequency_cm-1": 221, "symmetry": "Ag", "relative_intensity": null, "raman_active": true, "kinetic_energy": "S 99%"}, {"frequency_cm-1": 221, "symmetry": "B3u (∥ a)", "relative_intensity": 3, "raman_active": false, "kinetic_energy": "S 76%, Hf 23%"}, {"frequency_cm-1": 229, "symmetry": "B2g", "relative_intensity": null, "raman_active": true, "kinetic_energy": "S 99%"}, {"frequency_cm-1": 291, "symmetry": "B2u (∥ b)", "relative_intensity": 6, "raman_active": false, "kinetic_energy": "S 98%", "motion": "stretches Hf–S"}, {"frequency_cm-1": 293, "symmetry": "Au", "relative_intensity": null, "raman_active": false, "kinetic_energy": "S 97%", "motion": "stretches Hf–S"}, {"frequency_cm-1": 297, "symmetry": "B3u (∥ a)", "relative_intensity": 86, "raman_active": false, "kinetic_energy": "S 98%", "motion": "stretches Hf–S"}, {"frequency_cm-1": 298, "symmetry": "B1g", "relative_intensity": null, "raman_active": true, "kinetic_energy": "S 100%", "motion": "stretches Hf–S"}, {"frequency_cm-1": 298, "symmetry": "B3g", "relative_intensity": null, "raman_active": true, "kinetic_energy": "S 100%", "motion": "stretches Hf–S"}, {"frequency_cm-1": 298, "symmetry": "Au", "relative_intensity": null, "raman_active": false, "kinetic_energy": "S 98%", "motion": "stretches Hf–S"}, {"frequency_cm-1": 305, "symmetry": "B2u (∥ b)", "relative_intensity": 82, "raman_active": false, "kinetic_energy": "S 98%", "motion": "stretches Hf–S"}, {"frequency_cm-1": 305, "symmetry": "B1u (∥ c)", "relative_intensity": 77, "raman_active": false, "kinetic_energy": "S 98%", "motion": "stretches Hf–S"}, {"frequency_cm-1": 310, "symmetry": "Ag", "relative_intensity": null, "raman_active": true, "kinetic_energy": "S 100%", "motion": "stretches Hf–S"}, {"frequency_cm-1": 399, "symmetry": "B1g", "relative_intensity": null, "raman_active": true, "kinetic_energy": "S 99%", "motion": "stretches Hf–S"}, {"frequency_cm-1": 415, "symmetry": "B2g", "relative_intensity": null, "raman_active": true, "kinetic_energy": "S 100%", "motion": "stretches Hf–S"}, {"frequency_cm-1": 434, "symmetry": "B3g", "relative_intensity": null, "raman_active": true, "kinetic_energy": "S 100%", "motion": "stretches Hf–S"}]}, "ground_state": {"method": "r²SCAN", "program": "dft", "energy_above_hull_meV_per_atom": 0, "magnetic_order": "none"}, "notes_on_the_results": {"notes": ["The second strongest line, at 114 cm⁻¹, is 99% as strong as the strongest, so a small error could make them change places.", "The Born charges, as means over directions and each element's atoms, are 2.73 for Ba, 7.12 for Hf and −3.28 for S. A line's dipole needn't follow from the mean Born charges, since their principal values run from −5.82 to −1.90 for S.", "The remaining notes are on the crystal's structure and ground state.", "Learned potentials relaxed some other structures of this formula and put them higher, and DFT didn't calculate them, so one may still be lower."]}, "run_times": {"this_property": ["r²SCAN DFPT Γ-point phonons, permittivity and Born charges with their ground state (20 atoms, 36 k-points, further k-points of its own for the field's response): 2.9 min on 16 vCPUs (AMD EPYC)."]}}